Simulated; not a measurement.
{"material": "amorphous SiO₂/largely crystalline HfO₂ with an oxide layer of 75% Lu and 25% P", "family": "dipole layers between amorphous silica and largely crystalline hafnia", "design": {"dopant": "Lu", "codopant": "P", "share": 25}, "added_cations_1e14_per_cm2": {"Lu": 5.44, "P": 1.81}, "method": "Learned potentials made this structure. NEP89 quenched the two films, and PET-MAD relaxed them, and then, with every mass set to 25 u, melted the middle of the stack at 5000 K, held it at 3200 K for 4.5 ps, cooled it to 1400 K in 9 ps and then to 100 K, and relaxed it. r²SCAN at 500 eV (PAW, Γ point, dipole correction) then relaxed it for up to 12 steps, towards 0.12 eV/Å. Atoms tagged 0 stayed where the potentials put them, and those tagged 2 moved as one body. The undoped stacks' and crystalline oxides' values were calculated beforehand in the DFT code, with the same PAW files. A threshold shift is the vacuum step of a blank, which is the same stack with a layer of HfO₂, less this stack's. In trials with P alone, no chain of bonds joined the silica to the hafnia in 3 of 16 cells. The shift of such a cell is that of two separate faces with the oxide between them, and not of a bonded gate stack.", "check_against_measurements": "This method missed its check: for six elements, differences between mean shifts were 0.32 V off, where 0.25 was allowed and predicting no change gives 0.44. That supports a large change's direction, and not its size. The other quantities are unchecked. No measured shift was compared for Lu. No measured shift was compared for P.", "limits": "There is no silicon channel, gate metal or fixed charge, and the layer was put at the interface by hand. The potentials have no explicit long-range electrostatics. PET-MAD's energies favour large dipoles more than r²SCAN's do, so it probably exaggerates differences between layers. The slab's free faces can set its gap. The melt's height is fixed by an assumed volume for each oxide, which the added thickness mostly repeats.", "note": "This is one small glass. Its step scatters from glass to glass by 0.6 to 1.2 V, depending on the layer, so only the mean of many is a prediction. A state's shares are as the DFT code divides it among the atoms, and another division would give other shares.", "zero_of_the_shifts": "The blank only adds HfO₂ to HfO₂, which should shift nothing, yet its vacuum step lies 0.26 ± 0.05 V from that of the stack with no layer, for an unknown cause. So the zero of these shifts is unsure by about that much, and those from the blank were mostly more negative than the measured ones.", "threshold_shift_of_all_cells_V": {"mean": -0.301, "standard_error": 0.088, "cells": 125, "mean_from_the_stack_with_no_layer": -0.046}, "r2SCAN": {"vacuum_step_hafnia_less_silica_eV": -1.529, "slab_gap_eV": 3.807, "highest_filled_state_shares": {"O": 0.89, "Si": 0.0, "Hf": 0.05, "Lu": 0.06, "P": 0.0}, "lowest_empty_state_shares": {"O": 0.39, "Si": 0.0, "Hf": 0.61, "Lu": 0.0, "P": 0.0}, "threshold_shift_V": -0.394, "largest_force_left_eV_per_angstrom": 0.107, "dopants": {"Lu": {"effective_coordination_number": 5.1, "oxygen_bond_angstrom": 2.204, "share_of_its_oxygens_on_Si": 0.45, "share_of_its_oxygens_on_Hf": 0.36}, "P": {"effective_coordination_number": 3.98, "oxygen_bond_angstrom": 1.535, "share_of_its_oxygens_on_Si": 0.0, "share_of_its_oxygens_on_Hf": 0.38}}, "Si_O_Si_bridges": 41, "oxygens_on_one_Si": 14, "O_O_bonds": 0}, "structure_from_the_learned_potentials": {"cell_angstrom": [10.5, 10.5, 29.0], "elements": "O O O O O Si O Si O O O O Si O Si O Si O Si O O O O Si O Si Si Si O Si O O O Si O Si Si O Si Si O O Si O O Si O Si O O O O O O O Si Si O O O O Si O O O O O O Si O O Si O O O O Hf O Hf Hf Hf Hf O O O O O O O Hf O O O O O O Hf O Hf Hf O O O O O O Hf O O O O Hf O Hf O O O Hf O Hf O O O O Hf O O O O O Hf Hf Hf O O Hf Hf O O Hf O Hf Hf Hf O Lu O O P O P Lu O Lu O O O Lu O O O Lu O Lu O O", "tags": "1110100010101001100111111110100100011111110100100011001110100000010000101121112222212122212111212212111121221121212122222211221222121111121121121111111111111111111111", "positions_angstrom": [[5.535, 10.128, 10.214], [2.25, 7.985, 9.838], [8.709, 5.964, 11.987], [7.817, 4.798, 7.808], [6.774, 3.248, 14.127], [1.522, 1.25, 6.057], [5.402, 3.393, 7.551], [4.64, 0.647, 6.188], [2.227, 1.851, 16.348], [2.52, 8.545, 5.237], [4.307, 4.488, 9.611], [1.077, 5.396, 6.538], [4.482, 0.502, 9.282], [9.558, 6.74, 7.769], [8.636, 4.002, 6.652], [9.367, 0.939, 8.808], [4.133, 8.316, 15.932], [3.071, 0.876, 5.943], [10.462, 2.067, 8.41], [4.59, 1.145, 14.158], [1.29, 8.868, 12.288], [7.546, 6.489, 9.745], [7.028, 8.248, 11.51], [10.016, 5.523, 11.114], [8.067, 0.159, 11.05], [0.988, 8.309, 10.832], [5.531, 0.551, 15.328], [1.106, 8.886, 5.954], [0.119, 4.231, 11.917], [4.436, 5.568, 5.556], [0.708, 10.421, 5.494], [0.525, 2.624, 9.818], [4.964, 9.688, 5.554], [10.241, 6.297, 6.35], [1.336, 2.779, 5.451], [8.935, 1.399, 18.857], [4.06, 3.364, 10.779], [7.925, 9.222, 9.164], [6.995, 9.49, 10.494], [9.107, 10.202, 9.775], [2.87, 8.506, 14.98], [9.639, 4.976, 9.661], [2.011, 4.146, 6.084], [10.425, 9.354, 10.144], [1.316, 8.785, 7.581], [4.153, 4.334, 8.036], [2.522, 3.654, 11.142], [5.995, 3.208, 6.027], [0.04, 7.7, 5.572], [4.352, 5.691, 7.177], [0.415, 6.812, 10.997], [5.124, 7.085, 15.623], [7.597, 3.036, 5.921], [9.241, 5.176, 5.682], [3.087, 10.216, 9.124], [1.094, 2.942, 11.315], [7.27, 6.627, 11.37], [9.753, 3.099, 7.393], [6.085, 5.929, 12.113], [5.626, 4.54, 5.162], [3.855, 8.33, 7.476], [4.02, 8.399, 5.846], [4.667, 7.1, 5.11], [5.421, 1.825, 5.422], [1.115, 1.322, 7.602], [7.015, 0.545, 14.602], [2.792, 3.655, 7.437], [5.012, 0.698, 7.772], [2.661, 8.774, 8.498], [3.067, 4.83, 5.042], [4.26, 1.885, 10.071], [8.626, 5.834, 8.738], [8.284, 6.687, 16.69], [9.246, 5.405, 20.338], [2.208, 1.847, 23.957], [10.098, 8.07, 15.428], [3.968, 9.247, 19.732], [0.858, 10.286, 18.084], [7.458, 8.245, 23.53], [2.206, 5.659, 22.434], [0.458, 8.246, 23.532], [0.458, 2.995, 23.532], [7.458, 6.772, 22.142], [9.462, 0.342, 20.061], [0.457, 9.497, 21.948], [9.623, 2.504, 14.333], [0.458, 1.524, 22.142], [5.709, 7.1, 23.956], [0.458, 4.246, 21.949], [1.086, 8.515, 14.232], [9.206, 9.539, 23.903], [5.813, 8.313, 19.286], [2.173, 5.133, 20.165], [8.867, 2.967, 19.365], [9.207, 1.847, 23.956], [3.653, 2.472, 19.087], [3.958, 8.245, 23.533], [7.457, 1.522, 22.142], [9.232, 6.851, 18.564], [5.707, 5.658, 22.434], [1.158, 1.803, 12.388], [5.969, 3.258, 19.172], [6.431, 4.966, 16.39], [0.321, 5.484, 18.329], [2.207, 7.098, 23.958], [7.822, 5.732, 14.449], [5.706, 0.409, 22.431], [9.207, 7.098, 23.957], [5.539, 0.154, 20.317], [2.22, 0.025, 20.314], [3.955, 4.245, 21.951], [0.638, 9.236, 19.811], [7.457, 9.496, 21.946], [2.138, 6.566, 18.184], [3.956, 9.495, 21.949], [3.654, 8.002, 17.524], [2.205, 9.54, 23.906], [2.207, 0.41, 22.433], [0.458, 6.773, 22.143], [9.208, 0.41, 22.431], [5.707, 1.849, 23.957], [5.707, 4.29, 23.908], [2.31, 7.955, 19.794], [3.918, 5.494, 18.282], [7.457, 2.994, 23.532], [3.958, 1.523, 22.143], [0.418, 7.963, 18.025], [3.957, 6.771, 22.146], [7.455, 4.246, 21.949], [2.204, 4.29, 23.909], [7.401, 4.421, 19.895], [9.208, 5.659, 22.433], [7.498, 9.367, 19.702], [5.053, 9.648, 15.942], [9.229, 8.178, 20.139], [4.081, 4.259, 19.818], [5.414, 1.415, 18.597], [9.207, 4.288, 23.905], [7.384, 0.806, 18.884], [2.186, 1.318, 18.137], [5.708, 9.54, 23.905], [0.345, 4.142, 19.82], [10.011, 9.532, 16.732], [3.958, 2.994, 23.533], [5.638, 5.412, 20.432], [1.144, 1.808, 14.521], [8.398, 8.934, 17.917], [5.832, 1.544, 16.631], [2.061, 5.388, 14.812], [0.538, 10.334, 15.084], [7.827, 5.44, 15.958], [5.622, 6.648, 17.679], [3.908, 0.069, 18.257], [8.005, 2.215, 15.626], [5.024, 3.39, 12.045], [8.848, 4.289, 16.152], [3.438, 5.166, 14.24], [6.118, 1.781, 12.909], [9.275, 1.15, 17.273], [0.882, 2.476, 19.087], [1.13, 6.328, 13.968], [9.736, 4.564, 14.037], [7.392, 6.0, 18.78], [5.593, 5.082, 13.935], [1.234, 4.077, 14.801], [2.104, 5.972, 16.241]]}, "structure_after_r2SCAN": {"cell_angstrom": [10.5, 10.5, 29.0], "elements": "O O O O O Si O Si O O O O Si O Si O Si O Si O O O O Si O Si Si Si O Si O O O Si O Si Si O Si Si O O Si O O Si O Si O O O O O O O Si Si O O O O Si O O O O O O Si O O Si O O O O Hf O Hf Hf Hf Hf O O O O O O O Hf O O O O O O Hf O Hf Hf O O O O O O Hf O O O O Hf O Hf O O O Hf O Hf O O O O Hf O O O O O Hf Hf Hf O O Hf Hf O O Hf O Hf Hf Hf O Lu O O P O P Lu O Lu O O O Lu O O O Lu O Lu O O", "tags": "1110100010101001100111111110100100011111110100100011001110100000010000101121112222212122212111212212111121221121212122222211221222121111121121121111111111111111111111", "positions_angstrom": [[5.545, 10.234, 10.247], [2.264, 7.96, 9.823], [8.692, 6.016, 11.942], [7.817, 4.798, 7.808], [6.844, 2.964, 13.967], [1.522, 1.25, 6.057], [5.402, 3.393, 7.551], [4.64, 0.647, 6.188], [2.181, 1.54, 16.286], [2.52, 8.545, 5.237], [4.284, 4.486, 9.618], [1.077, 5.396, 6.538], [4.456, 0.527, 9.274], [9.558, 6.74, 7.769], [8.636, 4.002, 6.652], [9.385, 0.939, 8.866], [4.094, 7.993, 15.839], [3.071, 0.876, 5.943], [10.462, 2.067, 8.41], [4.553, 0.858, 14.042], [1.261, 8.795, 12.26], [7.529, 6.511, 9.707], [6.926, 8.224, 11.462], [9.989, 5.493, 11.115], [8.078, 0.088, 11.075], [0.982, 8.237, 10.8], [5.485, 0.233, 15.204], [1.106, 8.886, 5.954], [0.038, 4.148, 11.885], [4.436, 5.568, 5.556], [0.708, 10.421, 5.494], [0.571, 2.67, 9.768], [4.964, 9.688, 5.554], [10.241, 6.297, 6.35], [1.336, 2.779, 5.451], [8.856, 0.983, 18.772], [4.019, 3.363, 10.78], [7.878, 9.251, 9.124], [6.968, 9.482, 10.47], [9.1, 10.163, 9.776], [2.811, 8.216, 14.922], [9.603, 4.95, 9.662], [2.011, 4.146, 6.084], [10.379, 9.246, 10.111], [1.316, 8.785, 7.581], [4.153, 4.334, 8.036], [2.502, 3.678, 11.206], [5.995, 3.208, 6.027], [0.04, 7.7, 5.572], [4.352, 5.691, 7.177], [0.466, 6.718, 10.964], [5.072, 6.761, 15.504], [7.597, 3.036, 5.921], [9.241, 5.176, 5.682], [3.084, 10.207, 9.134], [1.084, 2.919, 11.288], [7.236, 6.608, 11.328], [9.753, 3.099, 7.393], [6.076, 5.838, 12.041], [5.626, 4.54, 5.162], [3.855, 8.33, 7.476], [4.02, 8.399, 5.846], [4.667, 7.1, 5.11], [5.421, 1.825, 5.422], [1.115, 1.322, 7.602], [6.968, 0.245, 14.471], [2.792, 3.655, 7.437], [5.012, 0.698, 7.772], [2.661, 8.774, 8.498], [3.067, 4.83, 5.042], [4.16, 1.908, 10.023], [8.626, 5.834, 8.738], [8.16, 6.382, 16.593], [9.168, 4.973, 20.225], [2.129, 1.374, 23.848], [10.04, 7.722, 15.318], [3.893, 8.826, 19.593], [0.78, 9.887, 17.979], [7.379, 7.772, 23.421], [2.127, 5.186, 22.326], [0.378, 7.773, 23.424], [0.379, 2.521, 23.423], [7.379, 6.299, 22.033], [9.386, -0.085, 19.962], [0.378, 9.023, 21.839], [9.626, 2.173, 14.324], [0.379, 1.05, 22.033], [5.63, 6.627, 23.847], [0.379, 3.773, 21.84], [1.039, 8.221, 14.151], [9.126, 9.066, 23.794], [5.747, 7.88, 19.174], [2.097, 4.689, 20.088], [8.786, 2.542, 19.283], [9.128, 1.374, 23.847], [3.575, 2.046, 19.01], [3.879, 7.772, 23.424], [7.378, 1.049, 22.033], [9.154, 6.43, 18.452], [5.628, 5.185, 22.325], [1.12, 1.712, 12.282], [5.88, 2.857, 19.028], [6.34, 4.626, 16.211], [0.268, 5.077, 18.219], [2.128, 6.625, 23.849], [7.799, 5.435, 14.347], [5.627, -0.064, 22.323], [9.128, 6.625, 23.848], [5.451, -0.284, 20.202], [2.147, -0.414, 20.206], [3.876, 3.771, 21.842], [0.558, 8.813, 19.695], [7.378, 9.022, 21.837], [2.056, 6.181, 18.054], [3.876, 9.022, 21.84], [3.619, 7.645, 17.428], [2.126, 9.067, 23.797], [2.128, -0.064, 22.324], [0.379, 6.3, 22.034], [9.128, -0.063, 22.322], [5.628, 1.376, 23.848], [5.628, 3.817, 23.799], [2.232, 7.535, 19.672], [3.82, 5.094, 18.173], [7.378, 2.521, 23.424], [3.878, 1.049, 22.034], [0.332, 7.559, 17.913], [3.878, 6.298, 22.037], [7.376, 3.772, 21.84], [2.125, 3.816, 23.8], [7.321, 3.984, 19.783], [9.129, 5.186, 22.324], [7.414, 8.951, 19.595], [5.016, 9.326, 15.813], [9.143, 7.738, 20.027], [3.999, 3.846, 19.701], [5.339, 1.007, 18.486], [9.128, 3.815, 23.797], [7.303, 0.403, 18.815], [2.106, 0.924, 18.048], [5.629, 9.067, 23.796], [0.276, 3.728, 19.709], [9.919, 9.168, 16.627], [3.878, 2.521, 23.424], [5.564, 4.979, 20.321], [1.144, 1.482, 14.433], [8.328, 8.559, 17.83], [5.794, 1.199, 16.525], [2.041, 5.1, 14.668], [0.487, 10.012, 15.012], [7.744, 5.128, 15.849], [5.537, 6.242, 17.573], [3.832, -0.328, 18.138], [7.953, 1.886, 15.539], [5.012, 3.283, 12.032], [8.764, 3.985, 16.088], [3.418, 4.863, 14.113], [6.077, 1.518, 12.769], [9.173, 0.766, 17.179], [0.766, 2.038, 18.996], [1.139, 6.057, 13.829], [9.686, 4.217, 13.987], [7.325, 5.532, 18.639], [5.583, 4.806, 13.796], [1.212, 3.789, 14.676], [2.066, 5.67, 16.102]]}, "run_times": ["melt and quench of 2 cells with the learned potential PET-MAD, 64 runs (166 atoms): 4,031 to 7,036 s each on 4 vCPUs (AMD EPYC).", "r²SCAN relaxation, 126 runs (166 atoms): 109 to 1,159 s each on 16 vCPUs (AMD EPYC, Intel Xeon).", "HSE06 single point, 4 runs (166 atoms): 487 to 1,197 s each on 16 vCPUs (AMD EPYC, Intel Xeon)."]}